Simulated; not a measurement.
{"formula": "Ti4V3", "space_group": "P2_1/m", "property": "relaxed structure and formation energy", "method": {"name": "r²SCAN", "program": "dft", "known_error": "On magnetic metals in our tests, it missed measured formation enthalpies by 0.08 eV per atom and volumes by 2% on average. Its competing phases and elements may have used any of our builds. Put on one zero, their energies agreed within 0.13 meV per atom in nine of ten, but about one magnetic run in fifty ended in another state."}, "notes": ["A learned potential took the relaxation's first steps, and DFT finished it. No distortion of lower symmetry was looked for, except any that an order of spins or orbitals brings, so the crystal may be unstable against one.", "The hull is built from a list of measured and predicted phases of these elements, in the same method. Most of those were relaxed by a learned potential and then loosely by DFT, which in a few left the potential's cell as it was.", "In our tests the cohesive energies of 22 transition metals missed by 0.4 eV per atom on average, and a compound carries its elements' errors in proportion.", "The states at the Fermi level are averaged over about 0.1 eV.", "A label such as Ti1 counts that element's sites, in the structure's order.", "The formation energy is relative to ω-Ti (lower in r²SCAN than its usual form) and bcc V.", "Our list of phases has no other structure of this formula, so none was compared.", "r²SCAN can give a metal moments that are too large, or that the real one lacks, and can choose the wrong order.", "r²SCAN's large moments on V made several metals' volumes over 5% too large in our tests."], "values": {"formation_energy_eV_per_atom": -0.002, "energy_above_hull_meV_per_atom": 8, "cohesive_energy_eV_per_atom": 4.68, "band_gap_eV": 0.0, "states_at_fermi_level_per_eV_per_atom": 0.87, "unenhanced_sommerfeld_coefficient_mJ_per_K2_per_mol_of_atoms": 2.05, "density_g_per_cm3": 5.04, "volume_Å3_per_atom": 16.22, "magnetic_order": "antiferromagnetic", "kind_of_order_is_decided_in_this_method": true, "net_moment_μB_per_formula_unit": 0.0, "dimensions_of_bonding": 3, "is_polar": false, "nearest_neighbours_Å": {"Ti–V": 2.63}, "neighbours": {"Ti1": "5 V (1 at 2.70, 1 at 2.73 and 3 at 2.76 Å) and 9 Ti at 2.83 to 3.25 Å", "Ti2": "5 V (1 at 2.63 and 4 at 3.02 to 3.32 Å) and 9 Ti (7 at 2.73 to 2.90 and 2 at 3.46 Å)", "Ti3": "9 V (6 at 2.71 to 2.79 and 3 at 3.16 to 3.26 Å) and 5 Ti at 2.76 to 3.22 Å", "Ti4": "7 V at 2.67 to 3.32 Å and 7 Ti at 2.73 to 3.25 Å", "V1": "8 Ti at 2.71 to 3.16 Å and 6 V (4 at 2.77 to 2.80 and 2 at 3.19 Å)", "V2": "10 Ti at 2.63 to 3.32 Å and 4 V (2 at 2.79, 1 at 2.80 and 1 at 3.14 Å)", "V3": "8 Ti (7 at 2.67 to 2.79 and 1 at 3.32 Å) and 6 V (1 at 2.78 and 5 at 3.14 to 3.19 Å)"}, "lowest_mixture_of_other_formulas": [{"formula": "TiV2", "space_group": "I4/mmm", "share_of_atoms": 0.643, "formation_energy_eV_per_atom": -0.016, "structure_is_from": "Alexandria"}, {"formula": "Ti", "share_of_atoms": 0.357}], "energy_above_that_mixture_meV_per_atom": 8}, "structure": {"cell": {"a": 6.978, "b": 4.491, "c": 7.824, "beta": 112.18}, "sites": [["Ti", "2e", -0.0003, 0.25, 0.2529], ["Ti", "2e", 0.1752, 0.25, 0.973], ["Ti", "2e", 0.2885, 0.25, 0.6713], ["Ti", "2e", 0.7259, 0.25, 0.8126], ["V", "2e", 0.427, 0.25, 0.3916], ["V", "2e", 0.5818, 0.25, 0.1089], ["V", "2e", 0.8567, 0.25, 0.5326]], "relaxed_in": "r²SCAN", "before_relaxation": {"source": "a calculated one from the Open Quantum Materials Database", "space_group": "P2_1/m", "cell": {"a": 7.06, "b": 4.232, "c": 7.793, "beta": 114.08}, "sites": [["Ti", "2e", 0.0161, 0.25, 0.2569], ["Ti", "2e", 0.1808, 0.25, 0.9641], ["Ti", "2e", 0.2958, 0.25, 0.672], ["Ti", "2e", 0.7274, 0.25, 0.803], ["V", "2e", 0.4559, 0.25, 0.4093], ["V", "2e", 0.5832, 0.25, 0.091], ["V", "2e", 0.88, 0.25, 0.5298]]}}, "run_times": {"relaxation_and_ground_state": ["The learned potential PET-OMat, first guess at the structure, which DFT may not use (14 atoms): 11 s on 4 vCPUs (AMD EPYC).", "r²SCAN single point (14 atoms, 50 k-points, spin-polarised): 3.1 min on 4 vCPUs (AMD EPYC 9R45).", "r²SCAN single point, 2 runs (14 atoms, spin-polarised, light settings): 3.5 min (200 k-points) and 4.3 min (240 k-points) on 16 vCPUs.", "r²SCAN relaxation, 2 runs (14 atoms, spin-polarised): 4 s (160 k-points, 3 steps) and 8 s (180 k-points, 13 steps) on one H100 GPU.", "r²SCAN single point, 73 runs: from 6 s (14 atoms, 200 k-points, light settings) to 79 s (14 atoms, 200 k-points, spin-polarised, light settings) on 16 vCPUs, summing to 38 min.", "r²SCAN single point (14 atoms, 420 k-points, spin-polarised): 4 s on one H100 GPU.", "r²SCAN relaxation, 2 runs (spin-polarised, 9 steps): 67 s (28 atoms, 96 k-points) and 86 s (14 atoms, 160 k-points) on 16 vCPUs (AMD EPYC).", "r²SCAN single point with band energies (14 atoms, 384 k-points, bands at 285 k-points, spin-polarised): 95 s on 16 vCPUs (AMD EPYC).", "Together these used 14 vCPU-hours and 15 s of an H100."]}}